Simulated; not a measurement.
{"formula": "Cu3VTe3Se", "space_group": "R3m", "property": "Bader charges", "method": {"name": "r²SCAN, with Bader's analysis of the density", "program": "our DFT code", "known_error": "In our tests on over 100 crystals, our DFT code's and VASP's mean charges of an element differed by 0.01 e in the median, and by about 0.3 e at most, in perchlorates, where our DFT code's match a calculation with all the electrons."}, "notes": ["A Bader charge is not an oxidation state: in a salt it's usually smaller, and in an alloy it also counts how the atoms share the space.", "Our own script averages the atoms' charges, and gives any maximum of the density on a bond between two like atoms of a non-metal or metalloid to those atoms.", "The values leave out spin–orbit coupling.", "The remaining notes are on the crystal's structure and ground state.", "r²SCAN puts Cu's and Ag's filled d levels too high, so such a compound's gap is typically 0.6 to 1.1 eV too narrow, and can close."], "structure": {"cell": {"a": 8.174, "c": 10.265}, "sites": [["Cu", "9b", 0.1638, 0.8362, 0], ["V", "3a", 0, 0, 0.1662], ["Te", "9b", 0.1704, 0.8296, 0.2496], ["Se", "3a", 0, 0, 0.9379]], "relaxed_in": "r²SCAN", "starting_structure": "a calculated one from the Materials Project"}, "values": {"mean_charges_e": {"Cu": 0.22, "V": 1.21, "Te": -0.4, "Se": -0.67}, "mean_basin_volumes_Å3": {"Cu": 15.7, "V": 11.3, "Te": 36.4, "Se": 30.3}}, "ground_state": {"method": "r²SCAN", "program": "our DFT code", "energy_above_hull_meV_per_atom": 2, "magnetic_order": "none"}, "run_times": {"this_property": ["Our DFT code, r²SCAN single point with Bader charges (8 atoms, 200 k-points): 26 s on 4 vCPUs (AMD EPYC)."]}}